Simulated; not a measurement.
{"formula": "Nb6MoRu", "space_group": "Pm-3", "property": "relaxed structure and formation energy", "method": {"name": "r²SCAN", "program": "dft", "known_error": "On alloys and other crystals with few anions or none in our tests, it missed measured formation enthalpies by 0.05 eV per atom and volumes by 1.5% on average. Its competing phases and elements may have used any of our builds. Put on one zero, their energies agreed within 0.13 meV per atom in nine of ten, but about one magnetic run in fifty ended in another state."}, "notes": ["A learned potential took the relaxation's first steps, and DFT finished it. No distortion of lower symmetry was looked for, except any that an order of spins or orbitals brings, so the crystal may be unstable against one.", "The hull is built from a list of measured and predicted phases of these elements, in the same method. Most of those were relaxed by a learned potential and then loosely by DFT, which in a few left the potential's cell as it was.", "In our tests the cohesive energies of 22 transition metals missed by 0.4 eV per atom on average, and a compound carries its elements' errors in proportion.", "The states at the Fermi level are averaged over about 0.1 eV.", "The formation energy is relative to bcc Nb, bcc Mo and hcp Ru."], "values": {"formation_energy_eV_per_atom": -0.094, "energy_above_hull_meV_per_atom": 76, "cohesive_energy_eV_per_atom": 6.41, "band_gap_eV": 0.0, "states_at_fermi_level_per_eV_per_atom": 0.88, "unenhanced_sommerfeld_coefficient_mJ_per_K2_per_mol_of_atoms": 2.08, "density_g_per_cm3": 9.04, "volume_Å3_per_atom": 17.32, "magnetic_order": "none", "dimensions_of_bonding": 3, "is_polar": false, "nearest_neighbours_Å": {"Nb–Nb": 2.57, "Nb–Ru": 2.89, "Nb–Mo": 2.9}, "neighbours": {"Nb": "10 Nb (1 at 2.57, 1 at 2.60 and 8 at 3.17 Å), 2 Ru at 2.89 Å and 2 Mo at 2.90 Å", "Mo": "12 Nb at 2.90 Å [icosahedron]", "Ru": "12 Nb at 2.89 Å [icosahedron]"}, "lowest_mixture_of_other_formulas": [{"formula": "Nb7Ru", "space_group": "I4/mmm", "share_of_atoms": 0.545, "formation_energy_eV_per_atom": -0.143, "structure_is_from": "Alexandria"}, {"formula": "Nb3MoRu", "space_group": "Cmcm", "share_of_atoms": 0.284, "formation_energy_eV_per_atom": -0.25, "structure_is_from": "Alexandria"}, {"formula": "Nb3Mo2", "space_group": "I4/mmm", "share_of_atoms": 0.171, "formation_energy_eV_per_atom": -0.117, "structure_is_from": "Alexandria"}], "energy_above_that_mixture_meV_per_atom": 75}, "structure": {"cell": {"a": 5.175}, "sites": [["Nb", "6f", 0.2515, 0, 0.5], ["Mo", "1a", 0, 0, 0], ["Ru", "1b", 0.5, 0.5, 0.5]], "relaxed_in": "r²SCAN", "before_relaxation": {"source": "a calculated one from the Alexandria database", "space_group": "Pm-3", "cell": {"a": 5.202}, "sites": [["Nb", "6f", 0.2511, 0, 0.5], ["Mo", "1a", 0, 0, 0], ["Ru", "1b", 0.5, 0.5, 0.5]]}}, "notes_on_the_results": {"notes": ["The crystal lies 76 meV per atom above another structure of this formula, one from Alexandria in space group I4/mmm. That structure has a formation energy of −0.170 eV per atom and 17.0 Å³ per atom, and is listed with 8 atoms in its primitive cell. On its own mesh of k-points, that structure's gap is zero in r²SCAN.", "No lower state came from starting with parallel or opposed spins."]}, "run_times": {"relaxation_and_ground_state": ["The learned potential PET-MAD, first guess at the structure, which DFT may not use (8 atoms): 10 s on 4 vCPUs (AMD EPYC).", "r²SCAN single point, 8 runs: from 5 s (8 atoms, 250 k-points, light settings) to 17 s (8 atoms, 686 k-points) on 4 vCPUs (Intel Xeon), summing to 86 s.", "r²SCAN single point, 2 runs (16 atoms, 128 k-points, spin-polarised, light settings): 10 to 15 s each on 16 vCPUs.", "r²SCAN relaxation (8 atoms, 250 k-points, 5 steps): 11 s on 4 vCPUs (Intel Xeon).", "r²SCAN single point with band energies (8 atoms, 432 k-points, bands at 100 k-points): 22 s on 4 vCPUs (Intel Xeon).", "Together these used 15 vCPU-minutes."]}}